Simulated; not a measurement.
{"fragment": "SiBr2Cl2", "formula": "SiBr2Cl2", "face": "tetragonal MoSi₂(112)", "about": "Part of a network of reactions for the thermal atomic layer deposition of MoSi2 on itself. The slab was cut from the crystal at rev-vdW-DF2's lattice (a = 3.215, c = 7.867 Å), and is 8.3 Å thick, with its lowest 57% of atoms held and Si outermost. In rev-vdW-DF2 it had the lowest surface energy of 19 endings of 9 low-index faces that aren't polar, each in its smallest cell, at chemical potentials midway between those of the film's equilibria with its two neighbouring solids. In rev-vdW-DF2's tests of this slab with Cl, CO and an adatom, a finer k-mesh than the energies' moved an energy of adsorption by up to 0.02 eV (1.8%), a wider cell (where the site was the same) by 0.03 eV (2.3%), and more held layers by 0.09 eV (7.4%), where the percentages are of those energies' mean size. Its outer atoms shift off their symmetric places, in patterns that lie within 0.02 eV a cell of one another. The film is taken to be this form of the crystal, though it may grow in another, or be amorphous.", "method": "Plane-wave PAW DFT. rev-vdW-DF2 made the structures and vibrations, from starts that learned potentials proposed, and r²SCAN+rVV10, optB88-vdW and RPBE are single points on those structures. optB88-vdW is close kin to rev-vdW-DF2, so their agreement shows little, and RPBE has no dispersion, so it binds large fragments too weakly. A star marks what is adsorbed. Each fragment is alone in its cell on a clean face, where a film that grows is crowded and rough. Energies are electronic, with no zero-point energy unless they say so. The slab is Mo24Si60, with its lowest 48 atoms held, in a cell of 1.24 nm² by 27.5 Å, with a dipole correction. Its k-mesh is 2×2 shifted for structures and 3×3 for energies, which are extrapolated from a Gaussian smearing of 0.2 eV. Each energy had a search for lower electronic states. rev-vdW-DF2's also tested for a magnet, and the other methods have spin only where it found one. Free molecules and solids were relaxed in rev-vdW-DF2 too, in cells and meshes of their own, and each method has one cutoff for them and the slab. Atoms count as bonded within 1.22 times the sum of their covalent radii plus 0.1 Å, and hollows of different stacking aren't told apart. Wavenumbers are with the slab held still, so by the reduced mass the stretch of a bond to one of its atoms is too low, by up to about half where that atom is much the lighter.", "search": "The learned potential PET-MAD relaxed 112 starts, which were made by bringing the free molecule down onto the face, so a form that lies behind a barrier isn't among them. It then tried 96 changes to the lowest. Another learned potential relaxed 144 more starts. DFT relaxed 5 of the proposed structures.", "known_errors": ["Against 9 binding energies of H, O and small molecules on Ru, Rh and Ir, derived from measurements, the mean absolute error was 0.33 eV (29% of the mean size) in rev-vdW-DF2, 0.49 (43%) in r²SCAN+rVV10, 0.33 (29%) in optB88-vdW and 0.29 (25%) in RPBE. In rev-vdW-DF2, all of them were too strong. RPBE's error is mostly that of NH₃ and two alkanes, which it binds too weakly or not at all. In rev-vdW-DF2, 7 differences between them of over 0.2 eV (0.61 on average) were 25% off, and 100% had the right sign. So rev-vdW-DF2 missed our pass mark (0.2 eV and 25%, with differences under 50% off and 85% right in sign). Trends between faces are barely tested. No measured case had a halogen, a precursor or a large ligand, or was on Mo or a compound.", "A random 75 early fragments were searched again, about three times as hard and from another seed. In rev-vdW-DF2 that found a state over 0.1 eV lower (3% of a mean formation energy) in 6 of them, by at most 0.8 eV. The larger ones among them had had about 50 to 65 starts on PET-MAD, where later ones have 112."], "adsorption_energy_eV": {"reaction": "SiBr2Cl2(g) → SiBr2Cl2*", "rev-vdW-DF2": -0.49, "r²SCAN+rVV10": -0.51, "optB88-vdW": -0.6, "RPBE": 0.23, "range": "0.83 eV, 181% of their mean size (0.11 eV without RPBE)", "signs": "differ, but only by RPBE's"}, "formation_energy_eV": {"reaction": "2 HCl(g) + SiH4(g) + 2 HBr(g) → SiBr2Cl2* + 4 H2(g)", "rev-vdW-DF2": -3.55, "r²SCAN+rVV10": -3.73, "optB88-vdW": -3.76, "RPBE": -2.45, "range": "1.31 eV, 39% of their mean size (0.21 eV without RPBE)", "signs": "agree"}, "desorption": {"about": "Whole, by detailed balance with an ideal gas, assuming that every collision sticks with no barrier, on 15 sites a nm². It may react sooner. The adsorbate's atoms vibrate harmonically on a rigid slab, with imaginary modes and those under 50 cm⁻¹ raised to that, which understates the entropy of what is loosely bound.", "°C": [200, 300, 400], "rev-vdW-DF2_zero_point_change_on_adsorbing_eV": 0.02, "free_energy_of_adsorption_at_10_Pa_eV": {"rev-vdW-DF2": [0.81, 1.07, 1.32], "r²SCAN+rVV10": [0.79, 1.05, 1.3], "optB88-vdW": [0.7, 0.96, 1.21]}, "log10_rate_constant_per_s": {"rev-vdW-DF2": [12.4, 13.1, 13.5], "r²SCAN+rVV10": [12.1, 12.9, 13.4], "optB88-vdW": [11.2, 12.1, 12.7], "range": [1.2, 1.0, 0.8]}, "unbound_at_this_structure_or_too_weakly_bound_for_a_rate_in": ["RPBE"]}, "in_rev-vdW-DF2": {"bonded": "no bond to the slab", "bonds_to_the_slab_Å": "none, and the nearest contact is 3.42 Å", "own_bonds_Å": {"Cl1–Si2": 2.04, "Si2–Cl3": 2.04, "Si2–Br4": 2.21, "Si2–Br5": 2.22}, "bader_charge_e": -0.03, "bader_charges_e": {"Cl1": -0.73, "Si2": 2.67, "Cl3": -0.71, "Br4": -0.64, "Br5": -0.62}, "work_function_eV": {"clean": 4.58, "with_it": 4.45}, "largest_move_of_a_slab_atom_Å": 0.04, "wavenumbers_cm-1": "8 12 13 26 31 32 101 111 159 167 168 300 462 537 579", "structure_Å": "Cl1 0.00 0.00 3.29; Si2 -0.07 -1.97 3.84; Cl3 0.17 -2.11 5.86; Br4 1.51 -3.10 2.80; Br5 -2.05 -2.80 3.29"}, "run_times": ["a search for a fragment's poses with the learned potential PET-MAD (89 atoms): 550 s on 16 vCPUs (AMD EPYC).", "relaxations with a learned potential, and not DFT (89 atoms): 18 s on one shared H100.", "rev-vdW-DF2 relaxation of a slab, 6 runs (84 to 89 atoms): 23 to 286 s each on 16 vCPUs (AMD EPYC).", "rev-vdW-DF2 single point on a slab, with a search for lower electronic states, 3 runs (84 to 89 atoms): 18 to 256 s each on 16 vCPUs (AMD EPYC).", "r²SCAN+rVV10 single point on a slab, with a search for lower electronic states, 2 runs (84 to 89 atoms): 123 to 125 s each on 16 vCPUs (AMD EPYC).", "optB88-vdW single point on a slab, with a search for lower electronic states, 2 runs (84 to 89 atoms): 34 to 52 s each on 16 vCPUs (AMD EPYC).", "RPBE single point on a slab, with a search for lower electronic states, 2 runs (84 to 89 atoms): 23 to 50 s each on 16 vCPUs (AMD EPYC).", "rev-vdW-DF2 force constants of an adsorbate by finite differences in the DFT code (89 atoms): 570 s on 16 vCPUs (AMD EPYC)."]}